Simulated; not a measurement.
{"formula": "Pd6SiSb2", "space_group": "P-62m", "property": "optical response and colour of a metal", "method": {"name": "r²SCAN", "program": "dft", "known_error": "In our tests on 21 metals, its reflectance near 633 nm missed the measured one by 4 percentage points in the median, but by 19 to 28 in copper, TiN and AuAl₂, and in an earlier test by 38 in VN."}, "notes": ["The spectrum is that of independent particles, without local fields or spin–orbit coupling. The free electrons' damping isn't calculated, but taken as 0.1 eV. The transitions between bands are smeared by 0.1 eV, and their lifetimes, which would smooth peaks and dips, are left out.", "A reflectance is a flat surface's at normal incidence, and the colour is that of its mirror reflection in daylight. They and ε are means over polarisations. The film is free-standing and has that mean ε, and the sunlight is AM1.5G. The sphere is far smaller than the wavelength, and a value for a range is a mean over photon energy.", "The lowest plasmon is taken as the first energy at which ε₁ rises through zero with an ε₂ under 2, or under 5 if that zero is sharp. The strongest peak of energy loss can lie far higher. Over 8 eV ε₁ often grazes zero, so the plasmon can be many eV wide, and another zero could have counted. Its energy hasn't been tested against measurement."], "structure": {"cell": {"a": 6.944, "c": 3.549}, "sites": [["Pd", "3f", 0.3748, 0, 0], ["Pd", "3g", 0.7552, 0, 0.5], ["Si", "1a", 0, 0, 0], ["Sb", "2d", "1/3", "2/3", 0.5]], "relaxed_in": "r²SCAN", "starting_structure": "a calculated one from the Open Quantum Materials Database"}, "values": {"unscreened_plasma_energy_of_free_electrons_eV": 4.24, "least_unscreened_plasma_energy_over_polarisations_eV": 4.17, "polarisation_of_plasmon_and_onset": "none, as they are those of the mean ε", "lowest_plasmon_eV": 17.73, "interband_onset_eV": null, "reflectance_percent": {"450 nm": 52, "550 nm": 61, "633 nm": 60, "650 nm": 59}, "permittivity_at_633_nm": {"ε1": -1.3, "ε2": 28}, "interband_ε2": {"0.5 eV": 33, "0.75 eV": 49, "1 eV": 33, "1.25 eV": 27, "1.5 eV": 21, "2 eV": 27, "3 eV": 12, "5 eV": 6.7}, "plasmonic_quality_−ε1/ε2_at_633_nm": 0.05, "colour_CIELAB": {"L*": 82, "a*": -2, "b*": 7, "C*": 8}, "sunlight_absorbed_by_an_opaque_piece_percent": 41, "daylight_through_a_10_nm_film_percent": 20, "width_of_hyperbolic_range_eV": 0.0, "absorption_of_a_small_sphere_in_water_um2_per_um3": {"400 to 700 nm": 16, "700 to 1350 nm": 5.3}, "mean_interband_ε2_from_800_to_2500_nm": 32}, "ground_state": {"method": "r²SCAN", "program": "dft", "energy_above_hull_meV_per_atom": 0, "magnetic_order": "none"}, "notes_on_the_results": {"notes": ["The free electrons' plasma energy is 4.24 eV (4.3 across c and 4.2 along c). The mean ε₁ first rises through zero at 1.50 eV, but with an ε₂ of 21 that is too damped to count as a plasmon. The lowest zero that is sharp, or has little loss, is the plasmon at 17.73 eV.", "Up to 8 eV, the mean ε₂ of the transitions between bands has local peaks of 50 at 0.8 eV and 28 at 1.9 eV. It is already over 1 at 0.3 eV, the lowest energy that is looked at, so no onset is given. A clear window, in which it stays under 1 just above the plasmon, is looked for only where the plasmon lies under 5 eV.", "At 633 nm, by axis, ε is 1.1 + 30i across c and −6.0 + 24i along c. Depending on the polarisation, it reflects 59% across c and 62% along c, a contrast of 2 points by the unrounded values.", "The absorption of a small sphere of it in water has no strong, clear peak between 0.5 and 5 eV, but rises to 67 μm² per μm³ by 5 eV. The sphere's plasmon needs ε₁ near −3.5 and a small ε₂.", "From 2.84 eV to 3.58 eV, ε₁ is negative for one polarisation and positive for another, and that is the widest of several such stretches. But to count as hyperbolic it has to be larger in size than ε₂ in both, and no such range is 0.05 eV wide. Within that stretch it comes nearest at 3.28 eV, where ε is −3.3 + 10i across c and 0.69 + 11i along c."]}, "run_times": {"this_property": ["r²SCAN single point with independent-particle optics (9 atoms, 588 k-points, 148 bands, k·p interpolation between the k-points): 59 s on 4 vCPUs (AMD EPYC)."]}}